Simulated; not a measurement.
{"formula": "C11H14N2O6S", "space_group": "P2_1", "property": "refractive index and optical absorption", "method": {"name": "r²SCAN+rVV10 by independent particles, moved to HSE06's gap, without excitons, local fields, phonons or spin–orbit coupling", "program": "dft", "known_error": "In our tests on three crystals of molecules or rare-gas atoms the refractive index was 6 to 9% too high, partly because their relaxed cells are denser than the measured ones."}, "notes": ["Local fields, which are strong in a molecule or a molecular ion, would lower the index most along its bonds, and can halve the birefringence, though they hardly changed a carbonate's.", "The onsets rest on HSE06's gap, which is too narrow in such crystals, and leave out excitons, which lower a real edge and so take back much of that error, or reverse it. In our two tests, that gap lay 0.3 and 0.4 eV above the measured edge of absorption.", "Coordinates of k are in the reciprocal axes of the conventional cell.", "The remaining notes are on the crystal's structure and ground state.", "In a crystal of molecules, the gap in r²SCAN+rVV10 was typically 35 to 45% narrower than by G₀W₀ in our tests."], "values": {"refractive_index_at_long_wavelengths": 1.67, "electronic_permittivity": 2.78, "refractive_index_at_589_nm": 1.7, "refractive_index_at_589_nm_by_polarisation": {"at 17° from c": 1.6, "along b": 1.69, "at 34° from a": 1.81}, "birefringence_at_long_wavelengths": 0.175, "birefringence_at_589_nm": 0.203, "abbe_number": 29, "onset_of_direct_absorption_at_1_per_μm_eV": 4.74, "onset_above_band_gap_eV": 0.0, "onset_of_direct_absorption_at_10_per_μm_eV": 4.79, "direct_absorption_at_589_nm_per_μm": 0, "efficiency_of_an_ideal_solar_cell_0.5_μm_thick_by_direct_absorption_percent": 0.0}, "structure": {"cell": {"a": 7.04, "b": 8.991, "c": 10.821, "beta": 107.37}, "sites": [["C", "2a", 0.004, 0, 0.4471], ["C", "2a", 0.0227, 0.6102, 0.9247], ["C", "2a", 0.0543, 0.391, 0.6488], ["C", "2a", 0.0791, 0.7809, 0.3403], ["C", "2a", 0.1814, 0.4888, 0.9524], ["C", "2a", 0.1943, 0.9973, 0.5318], ["C", "2a", 0.2713, 0.7787, 0.4243], ["C", "2a", 0.3028, 0.4925, 0.097], ["C", "2a", 0.3299, 0.888, 0.5202], ["C", "2a", 0.3478, 0.2829, 0.3994], ["C", "2a", 0.468, 0.3797, 0.1193], ["H", "2a", 0.0316, 0.6955, 0.2668], ["H", "2a", 0.1009, 0.5845, 0.5441], ["H", "2a", 0.1056, 0.3813, 0.9324], ["H", "2a", 0.2347, 0.1555, 0.0584], ["H", "2a", 0.2052, 0.462, 0.1544], ["H", "2a", 0.2113, 0.3085, 0.3235], ["H", "2a", 0.2422, 0.0792, 0.6083], ["H", "2a", 0.2356, 0.8573, 0.8511], ["H", "2a", 0.3203, 0.2839, 0.4933], ["H", "2a", 0.3217, 0.0405, 0.8487], ["H", "2a", 0.3637, 0.6035, 0.1241], ["H", "2a", 0.373, 0.6925, 0.4144], ["H", "2a", 0.3835, 0.6034, 0.8698], ["H", "2a", 0.4032, 0.1745, 0.3803], ["O", "2a", 0.0351, 0.7249, 0.8676], ["O", "2a", 0.1242, 0.0783, 0.0284], ["O", "2a", 0.3344, 0.2433, 0.805], ["O", "2a", 0.4299, 0.4547, 0.687], ["O", "2a", 0.4304, 0.2433, 0.1089], ["O", "2a", 0.4867, 0.3976, 0.3948], ["N", "2a", 0.3094, 0.5049, 0.8712], ["N", "2a", 0.3484, 0.9299, 0.8556], ["S", "2a", 0.2988, 0.3927, 0.7531]], "relaxed_in": "r²SCAN+rVV10", "starting_structure": "a measured one from the Crystallography Open Database"}, "ground_state": {"method": "r²SCAN+rVV10", "program": "dft", "energy_above_hull_meV_per_atom": 210, "magnetic_order": "none"}, "notes_on_the_results": {"notes": ["Every transition is moved up by 0.83 eV, which makes the least direct gap 4.74 eV, as in HSE06. That is also its band gap.", "The transition across r²SCAN+rVV10's least direct gap, at the zone-boundary point k = (0.5, 0, 0), is allowed: its Kane energy 2|p|²/m is 1.65 eV, as a mean over polarisations. That is summed over the 2 transitions within about 0.03 eV of the lowest.", "Some polarisation reaches 1 per μm at 4.74 eV, and at 5.08 eV all of them do, a spread of 0.34 eV. The first polarisation lies at 38° from a and the last at 22° from c, 88° apart.", "Up to 12 eV, the mean ε₂, smoothed by 0.1 eV, has peaks of 3.2 at 5.2 eV, 3.3 at 6.2 eV, 1.4 at 7.6 eV and 1.5 at 9.3 eV."]}, "run_times": {"this_property": ["HSE06 single point with band energies (68 atoms, 12 k-points, bands at 6 k-points): 32 s on 32 vCPUs (AMD EPYC).", "r²SCAN+rVV10 single point with independent-particle optics (68 atoms, 24 k-points, 12-point k-mesh for the optics, 271 bands, k·p interpolation between the k-points): 46 s on 16 vCPUs (AMD EPYC).", "r²SCAN+rVV10 single point with independent-particle optics (68 atoms, 24 k-points, 1 k-point for the optics, 102 empty bands): 64 s on 16 vCPUs (Intel Xeon).", "Together these used 46 vCPU-minutes."]}}